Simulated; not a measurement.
{"formula": "NiPdAs", "space_group": "P-62m", "property": "pair of antisites", "of": {"defect": "Ni and Pd on each other's sites", "charge": 0}, "method": {"name": "r²SCAN supercell, relaxed in a fixed cell", "program": "dft", "known_error": "It wasn't checked against measurement; in our tests larger cells changed it by up to 0.52 eV, and may change it by more where the two atoms aren't neighbours or leave their sites."}, "notes": ["Two nearby atoms of unlike elements, from among As, Ni and Pd, were exchanged in a supercell of 54 atoms that repeats every 9.7 Å, and all atoms were relaxed in the fixed cell.", "An element's sites are numbered in the order in which the structure lists them.", "The remaining notes are on the crystal's structure and ground state.", "A real form can lie above another if it is made at high pressure or temperature. DFT can also misrank two forms, as r²SCAN puts rutile above anatase, and hcp Co above bcc."], "caution": "The crystal's structure or ground state is in some doubt; see the notes after the results.", "values": {"energy_to_exchange_two_nearby_atoms_eV": 0.35}, "structure": {"cell": {"a": 6.176, "c": 3.753}, "sites": [["Ni", "3f", 0.2492, 0, 0], ["Pd", "3g", 0.5884, 0, 0.5], ["As", "1b", 0, 0, 0.5], ["As", "2c", "1/3", "2/3", 0]], "relaxed_in": "r²SCAN", "starting_structure": "a calculated one from the Materials Project"}, "ground_state": {"method": "r²SCAN", "program": "dft", "energy_above_hull_meV_per_atom": 27, "magnetic_order": "none"}, "notes_on_the_results": {"notes": ["The cheapest pair is Ni–Pd (2.81 Å), whose exchange takes 0.35 eV.", "The mean distance to the atoms that were nearest to each site goes from 2.39 to 2.50 Å with Pd on Ni's site (4 As, which end at 2.44 to 2.60 Å) and from 2.68 to 2.63 Å with Ni on Pd's site (1 Pd, 1 Ni and 5 As, which end at 2.38 to 2.88 Å). Those atoms are each site's nearest before the swap, and needn't be so afterwards.", "A learned potential (PET-OMat) gave DFT its first guesses, and found no other low minimum by pushing the atoms around this pair, leaving aside any in which it goes back. Also relaxed: Ni–Pd (2.91 Å), 0.03 eV higher. Further pairs were relaxed only with that potential, which puts As2–Pd (2.65 Å), As1–Pd (2.54 Å), As2–Ni (2.36 Å) and As1–Ni (2.43 Å) higher, though it can misrank them.", "The remaining notes are on the crystal's structure and ground state.", "The crystal lies 27 meV per atom above another structure of this formula, one built by analogy with a form of NiPdTe, in space group Pnma."]}, "run_times": {"this_property": ["The learned potential PET-OMat, relaxations of a supercell with an antisite pair (54 atoms, 6 defect positions): 37 s on 16 vCPUs (AMD EPYC).", "r²SCAN relaxation in a fixed cell, 3 runs (54 atoms, 3×3×3 k-mesh, 4 steps): 58 to 67 s each on 16 vCPUs (AMD EPYC), summing to 3.1 min.", "r²SCAN single point, 6 runs (54 atoms): from 1.8 min (3×3×3 k-mesh, spin-polarised) to 4.6 min (6×6×6 k-mesh) on 16 vCPUs (AMD EPYC), summing to 18 min.", "r²SCAN single point, 2 runs (9 atoms): 12 s (162 k-points) and 53 s (1,296 k-points) on 4 vCPUs (AMD EPYC).", "Together these used 5.8 vCPU-hours.", "Its runs, timed or not, include those on the perfect crystal."]}}